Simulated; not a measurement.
{"formula": "Ti2AuSn", "space_group": "P4/mmm", "property": "plasma frequency and Fermi velocity", "method": {"name": "r²SCAN", "program": "The DFT code and BoltzTraP2 26.3.1", "known_error": "In our tests on 28 metals, its plasma frequencies missed the measured ones by 13% in the median and were mostly too high, most of all in the magnets Fe and FeSn, at 1.7 and 2.6 times the measured."}, "notes": ["BoltzTraP2 interpolated the bands from 864 irreducible k-points. The sums over the Fermi surface are at 300 K, without spin–orbit coupling. The plasma frequency is Drude's, unscreened. All electrons are taken to have one mean free path λ, which isn't calculated. Correlations that make electrons heavier are left out.", "These are the figures of the magnetic order that is given, and can change much with that order.", "The remaining notes are on the crystal's structure and ground state.", "r²SCAN can give a metal moments that are too large, or that the real one lacks, and can choose the wrong order."], "values": {"plasma_frequency_eV": 3.14, "rms_fermi_velocity_1e5_m_per_s": 4.55, "resistivity_times_mean_free_path_1e-16_ohm_m2": 24.7, "lowest_plasma_frequency_eV": 1.23, "highest_plasma_frequency_eV": 3.75, "resistivity_times_mean_free_path_along_best_axis_1e-16_ohm_m2": 18.0, "resistivity_times_mean_free_path_along_worst_axis_1e-16_ohm_m2": 95.5}, "structure": {"cell": {"a": 4.116, "c": 4.251}, "sites": [["Ti", "2e", 0, 0.5, 0.5], ["Au", "1a", 0, 0, 0], ["Sn", "1c", 0.5, 0.5, 0]], "relaxed_in": "r²SCAN", "starting_structure": "a calculated one from the Alexandria database"}, "ground_state": {"method": "r²SCAN", "program": "dft", "energy_above_hull_meV_per_atom": 0, "magnetic_order": "antiferromagnetic"}, "notes_on_the_results": {"notes": ["The plasma frequency is 3.75 eV in the ab plane and 1.23 along c, with a root mean square of 3.14. On their own k-mesh, these sums have 0.33 states per eV and atom at the Fermi level.", "The resistivity times λ is 18.0 × 10⁻¹⁶ Ω m² in the ab plane and 95.5 along c, with a harmonic mean of 24.7."]}, "run_times": {"this_property": ["r²SCAN single point with band energies, 7 runs (8 atoms, 576 k-points, spin-polarised): from 14 s (bands at 147 k-points) to 40 s (bands at 320 k-points) on 16 vCPUs (AMD EPYC), summing to 3.2 min.", "BoltzTraP2, band interpolation and Boltzmann transport, 4 runs (8 atoms, 12 bands): from 4 s (65 irreducible k-points) to 9 s (864 irreducible k-points) on 4 vCPUs (AMD EPYC), summing to 23 s.", "Together these used 54 vCPU-minutes."]}}